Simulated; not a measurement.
{"formula": "RbTbSe2", "space_group": "R-3m", "property": "relaxed structure and ground state", "method": {"name": "PBE", "program": "VASP 6.6.1", "in_general": "The crystal is relaxed with density functional theory in VASP, a plane-wave PAW code, using PBE, a GGA functional, with spin. DFT starts from a learned potential's guess (PET-MAD or PET-OMat) where that lies near the starting structure, and from the starting structure too where the guess goes far. A few collinear magnetic orders are tried wherever a moment survives, and the relaxation keeps the starting symmetry unless such an order lowers it. All this is at 0 K, for perfectly ordered crystals, without zero-point energy, spin–orbit coupling, a Hubbard U or long-range dispersion forces. VASP gives the energies, forces and stresses, and our own optimiser moves the atoms and the cell, with the stress corrected for the finite cutoff.", "caveats": ["Holding 4f in the core can leave false steps in formation energy against La and Lu, which keep it in the valence. We haven't measured them in PBE. A frozen 4f shell overstates the lanthanides' contraction. In our r²SCAN tests against measured cells, insulators' volumes were typically 2% too large with Pr or Nd and 1 to 2% too small with Dy to Tm, against 0.5% too large with Y, La or Lu.", "Our PAW files hold the 4f electrons of Tb in the core, as those of a trivalent ion, so its 4f moments and levels are left out unless a method treats that shell by name."]}, "notes": ["Tb is calculated as trivalent, with its 4f electrons held in the core, so their moment and levels are left out.", "Holding 4f in the core can leave false steps in formation energy against La and Lu, which keep it in the valence. We haven't measured them in PBE. A frozen 4f shell overstates the lanthanides' contraction. In our r²SCAN tests against measured cells, insulators' volumes were typically 2% too large with Pr or Nd and 1 to 2% too small with Dy to Tm, against 0.5% too large with Y, La or Lu."], "values": {"volume_Å3_per_atom": 31.4, "density_g_per_cm3": 5.32, "formation_energy_eV_per_atom": -1.743, "band_gap_eV": 1.94, "least_direct_gap_eV": 2.64, "magnetic_order_without_4f_moments": "none"}, "structure": {"cell": {"a": 4.259, "c": 23.992}, "sites": [["Rb", "3a", 0, 0, 0], ["Tb", "3b", 0, 0, 0.5], ["Se", "6c", 0, 0, 0.2319]], "relaxed_in": "PBE", "starting_structure": "a measured one from the Crystallography Open Database", "before_relaxation": {"space_group": "R-3m", "cell": {"a": 4.22, "c": 23.631}, "sites": [["Rb", "3a", 0, 0, 0], ["Tb", "3b", 0, 0, 0.5], ["Se", "6c", 0, 0, 0.2327]]}}, "measured": ["Measured at 153 K: a = 4.220 Å and c = 23.631 Å (Deng et al., Inorganic Chemistry, 2002; COD 4318775). The relaxed volume is 3.4% larger. In the measured cell, the relaxed fractional coordinates put every atom within 0.02 Å of its measured place."], "notes_on_the_results": {"notes": ["Relaxed RbTbSe₂: space group R-3m, 4 atoms in the primitive cell, 31.40 Å³ per atom, 5.32 g/cm³", "Neighbours: Rb has 6 Se at 3.46 Å [RbSe₆ octahedron, angles 76 to 104°]. Tb has 6 Se at 2.92 Å [TbSe₆ octahedron, angles 86 to 94°]. Se has 3 Tb at 2.92 Å and 3 Rb at 3.46 Å.", "Formation energy: −1.743 eV per atom, from bcc Rb (space group Im-3m), hcp Tb (space group P6_3/mmc) and trigonal Se (space group P3_121).", "Magnetism: no moments survive from a start with parallel spins. Tb's 4f moment is left out, since its 4f electrons are held in the core.", "Band gap (PBE): 1.94 eV, indirect, from Γ to the zone-boundary point k = (0, 0.5, 1). The least direct gap is 2.64 eV, at the zone-boundary point k = (0, 0.5, 1). Here k is in the reciprocal axes of the conventional cell."]}, "run_times": {"this_calculation": ["VASP, PBE single point, 2 runs (4 atoms): 11 s (49 k-points, spin-polarised, light settings) and 16 s (196 k-points) on 16 vCPUs.", "The learned potential PET-OMat, finite-difference Hessian to precondition DFT's relaxation (4 atoms): 11 s on 4 vCPUs (Intel Xeon).", "VASP, PBE relaxation (4 atoms, 49 k-points, 3 steps): 20 s on 16 vCPUs (Intel Xeon).", "VASP, PBE single point with band energies (4 atoms, 81 k-points, bands at 59 k-points): 18 s on 16 vCPUs (Intel Xeon).", "Together these used 18 vCPU-minutes."]}}